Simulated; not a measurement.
{"formula": "Cu2HgSnTe3Se", "space_group": "Cm", "property": "dielectric response", "method": {"name": "r²SCAN perturbation theory for the field, and r²SCAN+rVV10 finite displacements for the vibrations, at 0 K", "program": "dft", "known_error": "In our tests against measurements, in r²SCAN, electronic permittivities were typically 5% off (81 crystals)."}, "notes": ["HSE06, or a U, can also open a gap in a crystal that is really a metal, and an insulator's response then doesn't apply to it.", "The remaining notes are on the crystal's structure and ground state.", "The ground state's two gaps alone don't show whether spin–orbit coupling has inverted the bands.", "r²SCAN+rVV10 puts Cu's and Ag's filled d levels too high, so such a compound's gap is typically 0.6 to 1.1 eV too narrow, and can close."], "values": {"static_permittivity": null, "electronic_permittivity": null, "ionic_permittivity": null, "refractive_index": null, "principal_refractive_indices": null, "birefringence": null, "reflectance_below_the_gap": null, "electronic_polarisability_Å3_per_formula_unit": null, "static_permittivity_tensor": null, "electronic_permittivity_tensor": null, "born_charges_e": null, "infrared_active_frequencies_cm-1": null, "permittivity_that_each_adds": null, "other_optical_frequencies_cm-1": null, "highest_polar_longitudinal_frequency_cm-1": null}, "structure": {"cell": {"a": 8.655, "b": 8.669, "c": 7.407, "beta": 125.39}, "sites": [["Cu", "4b", 0, 0.2369, 0], ["Hg", "2a", 0.4895, 0, 0.4827], ["Sn", "2a", 0.0054, 0, 0.4811], ["Te", "2a", 0.6091, 0, 0.2001], ["Te", "4b", 0.1389, 0.2472, 0.775], ["Se", "2a", 0.1045, 0, 0.2092]], "relaxed_in": "r²SCAN+rVV10", "starting_structure": "a calculated one from the Open Quantum Materials Database"}, "ground_state": {"method": "r²SCAN+rVV10", "program": "dft", "energy_above_hull_meV_per_atom": 16, "magnetic_order": "none"}, "notes_on_the_results": {"notes": ["No permittivity is given. In r²SCAN+rVV10 the crystal has no gap, so it screens a steady field completely.", "The crystal has no gap in r²SCAN+rVV10, and a separate run found one of 0.30 eV in HSE06. Band gap in HSE06, with spin–orbit coupling: 0.14 eV, against 0.30 eV without it. With it the least direct gap is 0.19 eV."]}}